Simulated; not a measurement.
{"title": "Selective deposition: MoCl₅ [molybdenum pentachloride] on a layer of the inhibitor HCOOH [formic acid] on amorphous Si₃N₄ with 4.3 NH₂ and 4.3 NH per nm²", "layer": {"each_molecule_binds_by": "HCOOH + NH₂* → CHO₂* + NH₃", "molecules_in_the_full_cell": 5, "molecules_per_nm2": 4.3, "note": "The layer is taken as given here, whether or not it would form and last at a process's temperature."}, "notation": "A star marks what is bound to the surface, and an inhibitor's group is written as its formula in square brackets.", "series": [{"series": "Selective deposition: MoCl₅ [molybdenum pentachloride] on a layer of HCOOH [formic acid] on each surface", "what_changes": "the surface"}, {"series": "Selective deposition: each precursor on a layer of HCOOH [formic acid] on amorphous Si₃N₄ with 4.3 NH₂ and 4.3 NH per nm²", "what_changes": "the precursor"}, {"series": "Selective deposition: MoCl₅ [molybdenum pentachloride] on a layer of each inhibitor on amorphous Si₃N₄ with 4.3 NH₂ and 4.3 NH per nm²", "what_changes": "the inhibitor"}], "method": {"slab": "The slab was cut from a glass that learned NEP potentials quenched from the melt, and that r²SCAN+rVV10 relaxed to zero stress. Its lower part is held, and the cut bonds there are capped with H. The learned PET-MAD-S 1.6 annealed both the glass and the slab's top, and r²SCAN+rVV10 then chose among several forms. Learned potentials proposed the layer's packing. For this record DFT relaxed all but the 39 held atoms of the slab's 110 (Si₃₁C₅H₂₃N₄₁O₁₀), in a periodic cell of 10.73 by 10.87 Å at 87° (1.16 nm²) that is 27.5 Å high. Those atoms and that height are the full layer's.", "dft": "Plane-wave PAW DFT, with a cutoff of 540 eV (around which the plane waves fade out), the Γ point alone, Gaussian smearing of 0.01 eV and a dipole correction. Each gas is one molecule in a box, at the same cutoff. Structures were converged on r²SCAN+rVV10's own forces, to 0.05 eV/Å, or at worst 0.1, unless a doubt says otherwise, by our optimiser, in which a learned potential only chooses the next point. Each energy is then a single point with a search for lower electronic states, magnetic ones included. The values in HSE06-D3(BJ), optB88-vdW and rev-vdW-DF2 are such single points on r²SCAN+rVV10's structures, and not those methods' own minima or saddles.", "search": "The structures were proposed by the potential PET-MAD (PET-MAD-S 1.6, learned from r²SCAN without spin), with D3(BJ) added. For binding, the whole precursor was dropped on the layer from up to 32 starts, and the lowest were briefly annealed with the layer. A reaction's own start counts as bound too, unless the potential's way in to it has a hump that would hinder it. A lower start behind such a hump is noted, or listed as a reaction if it binds by over 1.8 eV. Each search's energies count from the lowest, in DFT, of a few forms of the layer alone, among them any lower one that it had itself made. These reactions were searched, unless a note says otherwise: the sort that is fastest on the clean face and up to two others, at the roomiest places that the layer leaves, and the likeliest of a few sorts of attack on the inhibitor. For each, the precursor was lowered into the layer from up to 32 starts, held with its bonds half made, and annealed. The lowest structures were climbed to saddles, or scanned along those bonds. Where the top was low, the precursor was also drawn back out by stages, to look for a higher point on its way in. DFT then converged the best path's top and its products, but didn't follow the path between them. A saddle has a negative curvature in DFT along the reacting bonds, and may have soft unstable motions besides. Where none was reached, the top is a structure that springs held, without the springs' energy, which can lie above or below the true saddle. Where the way in has a top too, the values are for the one whose free energy at 500 K is estimated to be higher, and each rate takes whichever is higher by its own method and temperature. A second learned potential also annealed some of the best structures, and its structure is used where DFT found that clearly lower. Where that had lowered a saddle much, its products were also relaxed from there, and are given if they're clearly lower. A lower pose or path, or another reaction altogether, may exist.", "warnings": "The optimiser's points go through the program's interface for dynamics, which can warn of a trajectory's energy whenever the search jumps to an unrelated structure. A real change of electronic state at a given structure shows against its single point, and is then listed as a doubt.", "states": "All of these are r²SCAN+rVV10's, unless a key names another method. An atom's number is its place in the cell, and a bonded neighbour is any atom within about 1.3 times the sum of the covalent radii, which at a saddle can be a mere contact. Energies count from the surface before the step, with any arriving gas far away. Atoms' moments are Hirshfeld's. A slab's gap and edges are those of the whole thin slab at its k-points, surface states and underside included, so they aren't the material's own. The dipole is the whole cell's, and is positive where its positive end is on top. The room above a site is the mean distance to the inhibitors' nearest heavy atom from points 1.5, 3 and 4.5 Å above it, each counted up to 6 Å. Positions are those of the precursor and the atoms that hold it, with the vacuum along +z.", "rates": "Rates are by transition-state theory, from each named method's energies on r²SCAN+rVV10's structures, with a value for each temperature. The spread is the range of the methods' logarithms. rev-vdW-DF2 and optB88-vdW are close kin, so their agreement shows little. Gases are ideal, with their translation, rigid rotation, symmetry number and spin. Calculated vibrations are r²SCAN+rVV10's harmonic ones, of the whole molecule and of the surface's light atoms that it engages. A small imaginary one counts as real, and any under 50 cm⁻¹ is raised to that. Vibrations from the clean face are r²SCAN+rVV10's harmonic ones for the same sort of state without the inhibitor, so they leave out any entropy that crowding takes. Estimated vibrations come from a rule of ours, which turns a gas's rigid motions into soft vibrations and is fitted to calculated ones, so their prefactors are only typical ones. On 919 calculated states, most of them outside that fit, it misses the free energy's thermal part by 12% on average (about 13-fold in a rate at 280 °C), and by far more with bulky ligands, so it's shifted to match a like calculated state where there is one. Every site is taken to cover 0.2 nm², to match the calculated one, to ignore its neighbours and to trap each molecule that strikes it while it's empty. Desorption follows from that by detailed balance. “At once” marks a constant over kT/h, about 10¹³ s⁻¹, where this theory fails and no spread is given. A reaction's rate is how fast an unreacted site is converted for good, if that were its only reaction. A product can fall back until its by-product leaves, or until a further step uses it up, which is assumed to take a second. Only the time that a site spends unreacted is counted, so a rate can exceed that step's. The rate includes the wait for a molecule, so it can't exceed the collisions, and methods that all reach that limit may still differ on the barrier. Tunnelling, other conformers and a weakly bound molecule's free gliding are left out, so the spread isn't the whole error. These are single steps on an ideal face, and not rates of growth."}, "known_errors": ["This method's transition states missed our check against measurements: r²SCAN+rVV10 put 18 of 19, mostly of small molecules on silicon and metals, lower against the gas than experiments do, and was off by 0.38 eV on average (76% of their mean size, or 3.7 decades in a rate at 250 °C), and rev-vdW-DF2 by 0.30 eV (59%). A second check judged r²SCAN+rVV10's mean errors by pass marks that we fixed beforehand. Its measurements are mostly of small molecules, and its desorptions mostly of weakly bound ones, near 200 K. The 55 free-energy barriers to desorption from metals were 22% off, mostly too high, which passes, but is no better than guessing one value for all (rev-vdW-DF2 was 30% off, mostly too low, and misses). Without Au and Ag r²SCAN+rVV10's error is 32%, which would miss. The 31 on bare oxides and graphite were 18% off, which passes (rev-vdW-DF2 was 29% off, and misses). The 20 prefactors of desorption were 1.5 decades off, mostly too high, which only just passes, but is no better than guessing one value for all. The 16 free-energy barriers to a first reaction on metals were 26% off, mostly too low, which misses (rev-vdW-DF2 was 26% off, mostly too low, and misses). The 14 free-energy barriers to a layer's decomposition on metals were 51% off, mostly too high, which misses, and is no better than guessing one value for all (rev-vdW-DF2 was 50% off, and misses). The worst was four times too high, in a perfect layer that left its fragments no free site, and 3 more layers gave no value. The 10 chances that a precursor reacts at a collision were 4.2 decades off, too high in 8, which misses, and is no better than guessing one value for all (rev-vdW-DF2 was 4.0 decades off, too high in 8, and misses). About half of those references are our estimates from the dose that saturates a face, whereas the calculation is for its best site. The 12 chances that H₂ or CH₄ reacts at a collision with a metal were 1.6 decades off, too high in 12, which passes (rev-vdW-DF2 was 1.0 decades off, too high in 10, and passes). The 43 full layers' densities were 27% off, which misses. On metals the outcome was right for 42 of 43 molecules that react on heating, and 18 of 27 that leave whole, which misses. Another 5 of its slowest cases hadn't ended. No rate was checked for a precursor of Mo, Ru or Hf, on a native oxide, or for any precursor on a layer.", "The layer is one packing in a small periodic cell, on an ideal slab, and a missing molecule repeats in every cell. A real layer has a range of gaps, and boundaries and dirt, and can spread aside to make room. A co-reactant can also change it, as by hydrolysing a silane's remaining ligands. So these numbers don't say whether a real film grows. No barrier in a layer has been checked against a measurement.", "Forty cases on layers were searched again, from another seed and with twice the effort. In r²SCAN+rVV10, 76 bound states moved by 0.06 eV on average (5% of the binding), and three were lower by 0.2 to 0.9 eV. 126 reactions' tops moved by 0.15 eV (13% of their mean distance from the gas's level): 12 were lower by 0.2 to 1.3 eV, and 14 higher by 0.2 to 1.0. So the fastest rate at 250 °C moved over a hundredfold on 17 of 75 faces. Both searches share their potentials and their rules for sites, and can miss the same path.", "Outside the rates, energies are electronic ones, extrapolated to no smearing, with no zero-point, thermal or entropy terms and no spin–orbit coupling. They hold for this slab and coverage, and the slab's size wasn't varied for this case.", "These are calculated steps on ideal slabs, and no forecast of whether or where a film grows, even where the methods agree. A rule that we built on such steps called 22 of 50 published cases of selective deposition rightly (44%), where always saying “no selectivity” gets 25.", "The Si₃N₄ slab isn't in its lowest form. The values here count from the slab as it was prepared, unless they say otherwise."], "doubts": ["This is one patch of 1.2 nm² of one glass, whose sites differ from each other and from other patches'. Its top has tetrahedra that share an edge, which may be unusually reactive."], "on_the_full_layer": {"the_layer_alone": {"room_above_the_roomiest_site_Å": 3.7, "gap_eV": {"r²SCAN+rVV10": 3.99, "HSE06-D3(BJ)": 4.94}, "band_edges_from_the_vacuum_eV": {"r²SCAN+rVV10": {"highest_filled": -6.11, "lowest_empty": -2.12}, "HSE06-D3(BJ)": {"highest_filled": -6.74, "lowest_empty": -1.8}}, "dipole_e_Å": -0.54}, "binding": {"value": {"quantity": "adsorption energy of the whole precursor, which is negative where it binds", "eV": {"r²SCAN+rVV10": -1.09, "HSE06-D3(BJ)": -1.16, "optB88-vdW": -1.14, "rev-vdW-DF2": -0.92}, "agreement": "The slab's 4 methods with dispersion agree on the sign, and span 0.24 eV, or 22% of r²SCAN+rVV10's value."}, "held_by": "bonding of its Mo to an inhibitor's O", "shortest_distances_Å": {"its Mo to an inhibitor's O": 2.19}, "height_of_its_Mo_above_the_undisturbed_layer's_highest_heavy_atom_Å": 1.0, "bader_charge_of_the_bound_molecule_e": -0.08}, "reactions": [{"sort": "exchange of its Cl with the face's N–H", "equation": "N–H* + MoCl₅ → N–MoCl₄* + HCl"}, {"sort": "an attack at the O that anchors the inhibitor, with a ligand going to the face's Si", "equation": "[CHO₂]* + MoCl₅ → Cl* + [CHO₂]MoCl₄", "outcome": "DFT converged a saddle. On the way in between the inhibitors, the potential found no hump that lay above both its own top of the reaction and a level 1.1 eV under the gas.", "doubts": ["Some of these results are doubtful; see the notes after them."], "values": [{"quantity": "energy of the saddle, from the layer and the gas apart", "eV": {"r²SCAN+rVV10": 1.15, "HSE06-D3(BJ)": 1.13, "optB88-vdW": 1.03, "rev-vdW-DF2": 1.21}, "agreement": "The slab's 4 methods with dispersion agree on the sign, and span 0.18 eV, or 16% of r²SCAN+rVV10's value."}, {"quantity": "barrier, from the bound precursor to the saddle", "eV": {"r²SCAN+rVV10": 2.24, "HSE06-D3(BJ)": 2.29, "optB88-vdW": 2.17, "rev-vdW-DF2": 2.13}, "agreement": "The slab's 4 methods with dispersion span 0.16 eV, or 7% of r²SCAN+rVV10's value."}, {"quantity": "reaction energy with all the products on the surface, from the layer and the gas apart", "eV": {"r²SCAN+rVV10": -0.75, "HSE06-D3(BJ)": -0.81, "optB88-vdW": -0.78, "rev-vdW-DF2": -0.56}, "agreement": "The slab's 4 methods with dispersion agree on the sign, and span 0.25 eV, or 33% of r²SCAN+rVV10's value."}, {"quantity": "reaction energy with its last product in the gas, from the layer and the gas apart", "eV": {"r²SCAN+rVV10": 0.06, "HSE06-D3(BJ)": 0.14, "optB88-vdW": 0.09, "rev-vdW-DF2": 0.04}, "agreement": "The slab's 4 methods with dispersion agree on the sign, and span 0.10 eV, about a value near zero."}], "notes": ["HSE06-D3(BJ)'s values are less sure, since the program warned of the molecule that leaves (dispersion reference change)."], "states": [{"state": "the reaction's top", "energy_eV": 1.15, "lengths_Å": {"Mo111–O101": 2.11, "Cl112–Si71": 2.38, "Mo111–Cl112": 2.41, "O101–Si71": 2.08}, "height_of_its_Mo_above_the_undisturbed_layer's_highest_heavy_atom_Å": 0.9, "bonded_neighbours_Å": {"Si71": "N70 1.75, N66 1.75, N58 1.86, O101 2.08, Cl112 2.38", "O101": "C100 1.38, Si71 2.08, Mo111 2.11", "Mo111": "O101 2.11, Cl116 2.25, Cl114 2.28, Cl115 2.29, Cl113 2.35, Cl112 2.41", "Cl112": "Si71 2.38, Mo111 2.41"}, "bader_charges_e": {"Si71": 3.09, "O101": -1.25, "Mo111": 2.16, "Cl112": -0.57}, "moments_muB": {"cell": 1.0, "Mo111": 0.83}, "gap_eV": {"r²SCAN+rVV10": 0.4, "HSE06-D3(BJ)": 1.1}, "dipole_e_Å": -0.75}, {"state": "the products on the surface", "energy_eV": -0.75, "lengths_Å": {"Mo111–O101": 1.92, "Cl112–Si71": 2.05, "Mo111–Cl112": 5.48, "O101–Si71": 5.57}, "height_of_its_Mo_above_the_undisturbed_layer's_highest_heavy_atom_Å": 1.1, "bonded_neighbours_Å": {"Si71": "N66 1.74, N70 1.75, N58 1.80, Cl112 2.05", "O101": "C100 1.33, Mo111 1.92", "Mo111": "O101 1.92, O91 2.19, Cl115 2.25, Cl116 2.25, Cl114 2.30, Cl113 2.39", "Cl112": "Si71 2.05"}, "bader_charges_e": {"Si71": 3.14, "O101": -1.12, "Mo111": 2.28, "Cl112": -0.78}, "moments_muB": {"cell": 1.0, "Mo111": 0.78}, "gap_eV": {"r²SCAN+rVV10": 0.65, "HSE06-D3(BJ)": 1.64}, "dipole_e_Å": -0.89}, {"state": "the surface without what leaves", "energy_eV": 0.06, "lengths_Å": {"Cl112–Si71": 2.06}, "bonded_neighbours_Å": {"Si71": "N66 1.74, N70 1.76, N58 1.80, Cl112 2.06", "Cl112": "Si71 2.06"}, "bader_charges_e": {"Si71": 3.14, "Cl112": -0.79}, "gap_eV": {"r²SCAN+rVV10": 3.83, "HSE06-D3(BJ)": 4.86}, "dipole_e_Å": -0.33}], "notes_on_the_results": {"doubts": ["Its product is a lower form that another search met, perhaps at another place, and no path to that form was searched."]}}], "not_searched": ["The clean face's reaction MoCl₅ → MoCl₅*, with new covalent bonds wasn't searched here."], "rates": {"celsius": [250, 400, 550], "gas_pressure_Pa": 10, "log10_collisions_with_a_site_per_second": [4.1, 4.1, 4.0], "the_whole_molecule": {"vibrations": "estimated", "entropy_of_adsorption_J_per_mol_K_at_400_C_and_1_bar": -187, "desorption": {"log10_prefactor_per_second_at_400_C": 17.7, "arrhenius_activation_energy_eV_at_400_C": {"r²SCAN+rVV10": 1.09, "rev-vdW-DF2": 0.92, "optB88-vdW": 1.14, "HSE06-D3(BJ)": 1.16}, "log10_rate_constant_per_second": {"r²SCAN+rVV10": [7.1, 9.5, 10.9], "rev-vdW-DF2": [8.8, 10.8, 12.0], "optB88-vdW": [6.6, 9.1, 10.6], "HSE06-D3(BJ)": [6.4, 9.0, 10.5], "spread": [2.4, 1.8, 1.5]}}, "log10_share_of_sites_taken_if_it_did_not_react": {"r²SCAN+rVV10": [-2.9, -5.4, -6.9], "rev-vdW-DF2": [-4.6, -6.7, -8.0], "optB88-vdW": [-2.5, -5.0, -6.6], "HSE06-D3(BJ)": [-2.3, -4.9, -6.5], "spread": [2.3, 1.8, 1.5]}}, "reactions": [{"equation": "N–H* + MoCl₅ → N–MoCl₄* + HCl"}, {"equation": "[CHO₂]* + MoCl₅ → Cl* + [CHO₂]MoCl₄, where the inhibitor's group is in square brackets", "vibrations": "estimated", "over_its_transition_state_from_the_bound_molecule": {"log10_prefactor_per_second_at_400_C": 13.2, "log10_rate_constant_per_second": {"r²SCAN+rVV10": [-8.9, -4.0, -0.9], "rev-vdW-DF2": [-7.9, -3.2, -0.2], "optB88-vdW": [-8.3, -3.5, -0.4], "HSE06-D3(BJ)": [-9.4, -4.4, -1.1], "spread": [1.5, 1.2, 0.9]}}, "log10_rate_per_site_per_second_if_it_were_the_only_reaction": {"r²SCAN+rVV10": [-11.9, -9.4, -7.8], "rev-vdW-DF2": [-12.5, -9.9, -8.2], "optB88-vdW": [-10.7, -8.5, -7.0], "HSE06-D3(BJ)": [-11.7, -9.2, -7.6], "spread": [1.8, 1.4, 1.2]}}]}}, "on_the_layer_with_one_molecule_missing": {"the_layer_alone": {"room_above_the_roomiest_site_Å": 3.7, "gap_eV": {"r²SCAN+rVV10": 4.05, "HSE06-D3(BJ)": 5.06}, "band_edges_from_the_vacuum_eV": {"r²SCAN+rVV10": {"highest_filled": -5.9, "lowest_empty": -1.85}, "HSE06-D3(BJ)": {"highest_filled": -6.53, "lowest_empty": -1.47}}, "dipole_e_Å": -0.39}, "binding": {"value": {"quantity": "adsorption energy of the whole precursor, which is negative where it binds", "eV": {"r²SCAN+rVV10": -1.28, "HSE06-D3(BJ)": -1.35, "optB88-vdW": -1.34, "rev-vdW-DF2": -1.12}, "agreement": "The slab's 4 methods with dispersion agree on the sign, and span 0.23 eV, or 18% of r²SCAN+rVV10's value."}, "held_by": "bonding of its Mo to an inhibitor's O and hydrogen bonding of its Cl to the face's H", "shortest_distances_Å": {"its Cl to the face's H": 2.5, "its Mo to an inhibitor's O": 2.18}, "height_of_its_Mo_above_the_undisturbed_layer's_highest_heavy_atom_Å": 1.2, "bader_charge_of_the_bound_molecule_e": -0.11}, "reactions": [{"sort": "exchange of its Cl with the face's N–H", "equation": "N–H* + MoCl₅ → N–MoCl₄* + HCl"}, {"sort": "an attack at the O that anchors the inhibitor, with a ligand going to the face's Si", "equation": "[CHO₂]* + MoCl₅ → Cl* + [CHO₂]MoCl₄"}], "not_searched": ["The clean face's reaction MoCl₅ → MoCl₅*, with new covalent bonds wasn't searched here."], "rates": {"celsius": [250, 400, 550], "gas_pressure_Pa": 10, "log10_collisions_with_a_site_per_second": [4.1, 4.1, 4.0], "the_whole_molecule": {"vibrations": "estimated", "entropy_of_adsorption_J_per_mol_K_at_400_C_and_1_bar": -187, "desorption": {"log10_prefactor_per_second_at_400_C": 17.6, "arrhenius_activation_energy_eV_at_400_C": {"r²SCAN+rVV10": 1.28, "rev-vdW-DF2": 1.12, "optB88-vdW": 1.34, "HSE06-D3(BJ)": 1.35}, "log10_rate_constant_per_second": {"r²SCAN+rVV10": [5.3, 8.1, 9.8], "rev-vdW-DF2": [6.8, 9.2, 10.7], "optB88-vdW": [4.7, 7.6, 9.4], "HSE06-D3(BJ)": [4.6, 7.5, 9.3], "spread": [2.2, 1.7, 1.4]}}, "log10_share_of_sites_taken_if_it_did_not_react": {"r²SCAN+rVV10": [-1.2, -4.0, -5.7], "rev-vdW-DF2": [-2.6, -5.1, -6.7], "optB88-vdW": [-0.7, -3.5, -5.4], "HSE06-D3(BJ)": [-0.6, -3.4, -5.3], "spread": [2.0, 1.7, 1.4]}}, "reactions": [{"equation": "N–H* + MoCl₅ → N–MoCl₄* + HCl"}, {"equation": "[CHO₂]* + MoCl₅ → Cl* + [CHO₂]MoCl₄, where the inhibitor's group is in square brackets", "vibrations": "estimated", "over_its_transition_state_from_the_bound_molecule": {"log10_prefactor_per_second_at_400_C": 13.2, "log10_rate_constant_per_second": {"r²SCAN+rVV10": [-4.5, -0.6, 1.9], "rev-vdW-DF2": [-3.1, 0.5, 2.8], "optB88-vdW": [-3.4, 0.3, 2.6], "HSE06-D3(BJ)": [-4.8, -0.8, 1.8], "spread": [1.7, 1.3, 1.0]}}, "log10_rate_per_site_per_second_if_it_were_the_only_reaction": {"r²SCAN+rVV10": [-5.7, -4.6, -3.8], "rev-vdW-DF2": [-5.8, -4.6, -3.9], "optB88-vdW": [-4.1, -3.3, -2.8], "HSE06-D3(BJ)": [-5.3, -4.2, -3.5], "spread": [1.7, 1.3, 1.1]}}]}}, "run_times": ["annealing of the layer with the learned potential PET-MAD and D3(BJ), 2 runs (109 to 110 atoms): 319 to 993 s each on 16 vCPUs (AMD EPYC, Intel Xeon).", "search for the precursor's poses on the layer with the learned potential PET-MAD and D3(BJ), 2 runs (115 to 116 atoms): 585 to 641 s each on 16 vCPUs (AMD EPYC).", "search for the precursor's reaction in the layer with the learned potential PET-MAD and D3(BJ), 4 runs (115 to 116 atoms): 1,640 to 2,521 s each on 16 vCPUs (AMD EPYC, Intel Xeon).", "r²SCAN+rVV10 relaxation of a molecule in the DFT code, with the learned potential PET-MAD choosing the steps, 2 runs (2 to 6 atoms): 15 to 104 s each on 8 vCPUs (AMD EPYC).", "r²SCAN+rVV10 single point of a molecule in the DFT code, with a search for lower electronic states, 2 runs (2 to 6 atoms): 16 to 59 s each on 8 vCPUs (AMD EPYC).", "r²SCAN+rVV10 relaxation, with the learned potential PET-MAD choosing the steps, 26 runs (106 to 116 atoms): 22 to 1,292 s each on 16 vCPUs (AMD EPYC, Intel Xeon).", "anneals by molecular dynamics, and relaxations with a learned potential, and not DFT, 6 runs (115 to 116 atoms): 134 to 213 s each on one shared H100.", "r²SCAN+rVV10 single point, with a search for lower electronic states, 18 runs (106 to 116 atoms): 37 to 623 s each on 16 vCPUs (AMD EPYC, Intel Xeon).", "r²SCAN+rVV10 search for a saddle in the DFT code, with the learned potential PET-MAD choosing the steps, 5 runs (115 to 116 atoms): 214 to 1,034 s each on 16 vCPUs (AMD EPYC, Intel Xeon).", "search for a free molecule's chelates with the learned potential PET-MAD and D3(BJ), 4 runs (9 atoms): 24 to 38 s each on 8 vCPUs (AMD EPYC, Intel Xeon).", "r²SCAN+rVV10 relaxation of a molecule in the DFT code, with the learned potential PET-MAD choosing the steps, 4 runs (9 atoms): 157 to 338 s each on 16 vCPUs (Intel Xeon).", "r²SCAN+rVV10 single point of a molecule in the DFT code, with a search for lower electronic states, 4 runs (9 atoms): 43 to 100 s each on 16 vCPUs (AMD EPYC, Intel Xeon).", "rev-vdW-DF2 single point, with a search for lower electronic states, 4 runs (106 to 110 atoms): 32 to 82 s each on 16 vCPUs (AMD EPYC, Intel Xeon).", "optB88-vdW single point, with a search for lower electronic states, 4 runs (106 to 110 atoms): 37 to 95 s each on 16 vCPUs (Intel Xeon).", "HSE06-D3(BJ) single point, with a search for lower electronic states, 4 runs (106 to 110 atoms): 148 to 270 s each on 16 vCPUs (AMD EPYC, Intel Xeon).", "rev-vdW-DF2 single point of a molecule in the DFT code, with a search for lower electronic states, 2 runs (2 to 6 atoms): 15 to 35 s each on 8 vCPUs (AMD EPYC).", "optB88-vdW single point of a molecule in the DFT code, with a search for lower electronic states, 2 runs (2 to 6 atoms): 11 to 36 s each on 8 vCPUs (AMD EPYC).", "HSE06-D3(BJ) single point of a molecule in the DFT code, with a search for lower electronic states (6 atoms): 16 s on one H200.", "HSE06-D3(BJ) single point of a molecule in the DFT code, with a search for lower electronic states (2 atoms): 14 s on 8 vCPUs (AMD EPYC).", "rev-vdW-DF2 single point of a molecule in the DFT code, with a search for lower electronic states, 2 runs (9 atoms): 27 to 29 s each on 16 vCPUs (AMD EPYC, Intel Xeon).", "optB88-vdW single point of a molecule in the DFT code, with a search for lower electronic states, 2 runs (9 atoms): 27 to 56 s each on 16 vCPUs (AMD EPYC, Intel Xeon).", "HSE06-D3(BJ) single point of a molecule in the DFT code, with a search for lower electronic states, 2 runs (9 atoms): 41 to 102 s each on 16 vCPUs (AMD EPYC, Intel Xeon).", "rev-vdW-DF2 single points on 7 structures in the DFT code, with a search for lower electronic states, 2 runs (115 to 116 atoms): 489 to 917 s each on 16 vCPUs (AMD EPYC, Intel Xeon).", "optB88-vdW single points on 7 structures in the DFT code, with a search for lower electronic states, 2 runs (115 to 116 atoms): 1,412 to 1,559 s each on 16 vCPUs (Intel Xeon).", "HSE06-D3(BJ) single points on 7 structures in the DFT code, with a search for lower electronic states, 2 runs (115 to 116 atoms): 1,367 to 5,377 s each on 16 vCPUs (AMD EPYC, Intel Xeon).", "r²SCAN+rVV10 force constants by finite differences in the DFT code, 4 runs (109 to 116 atoms): 92 to 1,972 s each on 16 vCPUs (AMD EPYC, Intel Xeon).", "r²SCAN+rVV10 force constants by finite differences in the DFT code (6 atoms): 446 s on 8 vCPUs (AMD EPYC).", "ωB97M-V single point, with a search for lower electronic states, 2 runs (106 to 107 atoms): 435 to 771 s each on 16 vCPUs (AMD EPYC, Intel Xeon)."]}